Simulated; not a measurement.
{"formula": "MoC", "space_group": "P6_3/mmc", "property": "relaxed structure and ground state", "method": {"name": "SCAN", "program": "VASP 6.6.1", "in_general": "The crystal is relaxed with density functional theory in VASP, a plane-wave PAW code, using SCAN, a meta-GGA functional, with spin. DFT starts from a learned potential's guess (PET-MAD or PET-OMat) where that lies near the starting structure, and from the starting structure too where the guess goes far. A few collinear magnetic orders are tried wherever a moment survives, and the relaxation keeps the starting symmetry unless such an order lowers it. All this is at 0 K, for perfectly ordered crystals, without zero-point energy, spin–orbit coupling, a Hubbard U or long-range dispersion forces. VASP gives the energies, forces and stresses, and our own optimiser moves the atoms and the cell, with the stress corrected for the finite cutoff."}, "values": {"volume_Å3_per_atom": 10.38, "density_g_per_cm3": 8.63, "formation_energy_eV_per_atom": 0.131, "band_gap_eV": 0.0, "magnetic_order": "none"}, "structure": {"cell": {"a": 3.009, "c": 10.592}, "sites": [["Mo", "4f", "1/3", "2/3", 0.6198], ["C", "2a", 0, 0, 0], ["C", "2c", "1/3", "2/3", 0.25]], "relaxed_in": "SCAN", "starting_structure": "a calculated one from the Materials Project", "before_relaxation": {"space_group": "P6_3/mmc", "cell": {"a": 2.993, "c": 10.93}, "sites": [["Mo", "4f", "1/3", "2/3", 0.6212], ["C", "2a", 0, 0, 0], ["C", "2c", "1/3", "2/3", 0.25]]}}, "notes_on_the_results": {"notes": ["Relaxed MoC: space group P6_3/mmc, 8 atoms in the primitive cell, 10.38 Å³ per atom, 8.63 g/cm³", "Neighbours: Mo has 6 C (3 at 2.15 and 3 at 2.22 Å) and 10 Mo (1 at 2.76, 6 at 3.01 and 3 at 3.08 Å) [MoC₆ octahedron, angles 85 to 93°]. C1 has 6 Mo at 2.15 Å. C2 has 6 Mo at 2.22 Å.", "DFT ends in this structure both from the starting structure and from a learned potential's guess.", "Formation energy: 0.131 eV per atom, from bcc Mo (space group Im-3m) and graphite (space group P6_3/mmc).", "Magnetism: no moments. No lower state came from starting with parallel spins.", "Band gap (SCAN): none, so it is a metal. The density of states at the Fermi level, averaged over about 0.1 eV, is 0.68 per eV per atom."]}, "run_times": {"this_calculation": ["The learned potential PET-MAD, first guess at the structure, which DFT may not use (8 atoms): 12 s on 4 vCPUs (AMD EPYC).", "VASP, SCAN single point, 5 runs (8 atoms): from 75 s (363 k-points, light settings) to 2.7 min (676 k-points) on 4 vCPUs (AMD EPYC), summing to 9.5 min.", "The learned potential PET-OMat, finite-difference Hessian to precondition DFT's relaxation, 3 runs (8 atoms): 9 to 12 s each on 4 vCPUs (AMD EPYC), summing to 32 s.", "VASP, SCAN relaxation, 2 runs (8 atoms): 2.8 min (98 k-points, 3 steps) and 7.5 min (300 k-points, 7 steps) on 4 vCPUs (AMD EPYC).", "VASP, SCAN relaxation (8 atoms, 676 k-points, 4 steps): 2.3 min on 16 vCPUs (Intel Xeon).", "VASP, SCAN single point with band energies (8 atoms, 676 k-points, bands at 124 k-points): 6.9 min on 4 vCPUs (AMD EPYC).", "Together these used 2.4 vCPU-hours."]}}